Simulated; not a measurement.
{"formula": "Cu2ZrSe2S", "space_group": "C2/m", "property": "refractive index and optical absorption", "method": {"name": "r²SCAN by independent particles, moved to HSE06's gap, without excitons, local fields, phonons or spin–orbit coupling", "program": "dft", "known_error": "In our tests on 54 crystals with direct gaps over 1.2 eV, it missed the refractive index measured below the gap by 3% on average, while Abbe numbers were about a quarter too high, and absorption near the edge was often only half the measured."}, "notes": ["The onsets share the error of HSE06's gap. In our tests on nine compounds of Cu with an early transition metal, HSE06 was usually too wide, by 0.3 eV on average, and in two such oxides of Ag it was within 0.25.", "Coordinates of k are in the reciprocal axes of the conventional cell.", "The remaining notes are on the crystal's structure and ground state.", "r²SCAN puts Cu's and Ag's filled d levels too high, so such a compound's gap is typically 0.6 to 1.1 eV too narrow, and can close."], "caution": "Some of these results are doubtful; see the notes after them.", "structure": {"cell": {"a": 18.924, "b": 3.849, "c": 6.81, "beta": 96.5}, "sites": [["Cu", "4i", 0.0419, 0, 0.1677], ["Cu", "4i", 0.2906, 0, 0.5628], ["Zr", "4i", 0.3558, 0, 0.9564], ["Se", "4i", 0.2459, 0, 0.2183], ["Se", "4i", 0.4182, 0, 0.6383], ["S", "4i", 0.083, 0, 0.8566]], "relaxed_in": "r²SCAN", "starting_structure": "a calculated one from the Open Quantum Materials Database"}, "values": {"refractive_index_at_long_wavelengths": 3.06, "electronic_permittivity": 9.35, "refractive_index_at_589_nm": 3.62, "refractive_index_at_589_nm_by_polarisation": {"along b": 3.4, "at 16° from a": 3.47, "at 23° from c": 3.95}, "birefringence_at_long_wavelengths": 0.149, "birefringence_at_589_nm": 0.556, "abbe_number": null, "onset_of_direct_absorption_at_1_per_μm_eV": 1.49, "onset_above_band_gap_eV": 0.3, "onset_of_direct_absorption_at_10_per_μm_eV": 2.12, "direct_absorption_at_589_nm_per_μm": 9.5, "efficiency_of_an_ideal_solar_cell_0.5_μm_thick_by_direct_absorption_percent": 24.1}, "ground_state": {"method": "r²SCAN", "program": "dft", "energy_above_hull_meV_per_atom": 0, "magnetic_order": "none"}, "notes_on_the_results": {"notes": ["Every transition is moved up by 0.65 eV, which makes the least direct gap 1.44 eV, as in HSE06. The band gap in HSE06 is 1.19 eV, and without phonons nothing is absorbed between the two.", "The transition across r²SCAN's least direct gap, at the zone-boundary point k = (0, 0, 0.5), is forbidden or nearly so: its Kane energy 2|p|²/m is under 0.01 eV. The first transition at that point whose mean Kane energy is 1 eV or more lies 1.94 eV higher.", "Some polarisation reaches 1 per μm at 1.47 eV, and at 1.77 eV all of them do, a spread of 0.30 eV. The first polarisation lies along b and the last along c, 90° apart.", "Up to 8 eV, the mean ε₂, smoothed, has peaks of 12 at 3.1 eV and 7.8 at 4.6 eV.", "Light of 589 nm lies above the direct gap, so the index there is the real part of a complex one, which we haven't tested and which can change fast with the wavelength. The mean index rises by 0.2454 from 656 to 486 nm, for an Abbe number of 10.7, which doesn't count, since the crystal absorbs at or near those wavelengths.", "Sunlight (AM1.5G) offers 40.4 mA/cm² above the band gap of 1.19 eV, of which a film 500 nm thick on a mirror, with no reflection at its front, absorbs 29.5 by direct transitions. With only the radiative loss of a perfect absorber with that gap, a film's efficiency would be 24.1%."]}, "run_times": {"this_property": ["HSE06 single point with band energies (12 atoms, 80 k-points, bands at 3 k-points): 48 s on 16 vCPUs (AMD EPYC).", "r²SCAN single point with independent-particle optics, 2 runs (12 atoms, 135 k-points): 39 s (1 k-point for the optics, 28 empty bands) and 14 min (58 empty bands) on 4 vCPUs (AMD EPYC).", "Together these used 71 vCPU-minutes."]}}